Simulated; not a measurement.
{"formula": "Na3Co(NO2)6", "space_group": "R-3", "property": "band gap", "method": {"name": "HSE06, without phonons or spin–orbit coupling, but for the values that name the coupling", "program": "dft", "known_error": "In our tests on eight compounds of Cr, Fe, Co or Ni without moments, HSE06's gap was always wider than the measured one, by 0.5 to 2.3 eV, about as much as it lay above plain r²SCAN's."}, "notes": ["If this gap lies between the filled and the empty d levels of Co, HSE06 may overstate it, since in pyrite it sets such levels over 1 eV farther apart than GW does (Zhang and Jiang, 2021, Front. Chem. 9, 747972).", "Coordinates of k are in the reciprocal axes of the conventional cell."], "structure": {"cell": {"a": 7.812, "c": 14.705}, "sites": [["Na", "3a", 0, 0, 0], ["Na", "6c", 0, 0, 0.2345], ["Co", "3b", 0, 0, 0.5], ["N", "18f", 0.0888, 0.539, 0.2399], ["O", "18f", 0.0717, 0.5348, 0.8002], ["O", "18f", 0.0893, 0.5285, 0.3231]], "relaxed_in": "r²SCAN+U (U = 2.3 eV on Co)", "starting_structure": "a measured one from the Crystallography Open Database"}, "values": {"band_gap_eV": 4.21, "gap_type": "indirect, but nearly direct", "valence_top_at": "zone-boundary point k = (0, 0, 1.5)", "conduction_bottom_at": "zone-boundary point k = (0, 0.5, 1)", "least_direct_gap_eV": 4.23, "least_direct_gap_at": "zone-boundary point k = (0, 0, 1.5)", "band_gap_with_spin_orbit_eV": 4.21}, "ground_state": {"method": "r²SCAN+U", "program": "dft", "energy_above_hull_meV_per_atom": 123, "band_gap_eV": 2.97, "magnetic_order": "none"}, "notes_on_the_results": {"notes": ["Spin–orbit coupling doesn't change the gap in r²SCAN on this structure, and so is taken not to change HSE06's."]}, "run_times": {"this_property": ["HSE06 single point with band energies (22 atoms, 50 k-points, bands at 3 k-points): 28 s on 16 vCPUs (AMD EPYC).", "r²SCAN single point (22 atoms, 50 k-points): 7 s on 4 vCPUs (AMD EPYC).", "r²SCAN single point (22 atoms, 162 k-points): 8 s on 16 vCPUs (AMD EPYC).", "r²SCAN single point with band energies, 3 runs (22 atoms, 50 k-points): from 7 s (bands at 42 k-points) to 11 s (bands at 99 k-points) on 16 vCPUs (AMD EPYC), summing to 27 s.", "r²SCAN+SOC single point with band energies (22 atoms, 50 k-points, with a search for the band edges over many further k-points): 13 s on 16 vCPUs (AMD EPYC).", "Together these used 21 vCPU-minutes.", "Of these, the runs added for a hybrid functional (methods run: HSE06) used 7.5 vCPU-minutes.", "Of these, the runs added for a study of the band edges with spin–orbit coupling (methods run: r²SCAN, r²SCAN+SOC) used 13 vCPU-minutes.", "A calculation may also rest on runs that weren't added for it."]}}